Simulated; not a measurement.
{"formula": "Mn5Ru6Ge", "space_group": "Cmmm", "property": "electric field gradients and quadrupole couplings", "method": {"name": "r²SCAN", "program": "dft", "known_error": "In our tests on 74 crystals, none a known magnet or with a U, 83 quadrupole couplings lay typically 10% from the measured ones, but small ones can be far off, and in four salts with nearly degenerate d orbitals Fe's Mössbauer splittings were mostly 1.6 to 3 times too large."}, "notes": ["The gradients are for atoms at rest. Vzz is the tensor's principal value of largest size. A coupling is the size of eQVzz/h, for the isotope's tabulated quadrupole moment Q (Stone, IAEA, INDC(NDS)-0833, 2021). A site's number counts its element's sites in the structure's order.", "The gradients are those of the magnetic state, whose order, uneven filling of the orbitals or slight distortion can give a site a gradient or an asymmetry that the structure's symmetry forbids. Where it makes a site's atoms differ, the largest is given. An NQR line leaves out the hyperfine field of that order, which would split it.", "The remaining notes are on the crystal's structure and ground state.", "r²SCAN can give a metal moments that are too large, or that the real one lacks, and can choose the wrong order.", "r²SCAN's large moments on Mn made several metals' volumes over 5% too large in our tests."], "caution": "Some of these results are doubtful; see the notes after them.", "structure": {"cell": {"a": 4.233, "b": 12.693, "c": 5.981}, "sites": [["Mn", "2a", 0, 0, 0], ["Mn", "4i", 0, 0.3323, 0], ["Mn", "4j", 0, 0.3318, 0.5], ["Ru", "4l", 0, 0.5, 0.2499], ["Ru", "8n", 0, 0.1657, 0.25], ["Ge", "2d", 0, 0, 0.5]], "relaxed_in": "r²SCAN", "starting_structure": "a calculated one from the Alexandria database"}, "values": {"sites": {"Mn1": {"Vzz_1e21_V_per_m2": 2.84, "asymmetry": 0.13, "Vzz_axis": "along c", "isotope": "55Mn", "quadrupole_coupling_size_MHz": 22.7, "highest_NQR_line_MHz": 6.78}, "Mn2": {"Vzz_1e21_V_per_m2": -0.16, "asymmetry": 0.79, "Vzz_axis": "along b", "isotope": "55Mn", "quadrupole_coupling_size_MHz": 1.26, "highest_NQR_line_MHz": 0.346}, "Mn3": {"Vzz_1e21_V_per_m2": -1.15, "asymmetry": 0.33, "Vzz_axis": "along c", "isotope": "55Mn", "quadrupole_coupling_size_MHz": 9.17, "highest_NQR_line_MHz": 2.69}, "Ru1": {"Vzz_1e21_V_per_m2": -0.49, "asymmetry": 0.43, "isotope": "101Ru", "quadrupole_coupling_size_MHz": 5.5, "highest_NQR_line_MHz": 1.59}, "Ru2": {"Vzz_1e21_V_per_m2": -0.86, "asymmetry": 0.09, "isotope": "101Ru", "quadrupole_coupling_size_MHz": 9.59, "highest_NQR_line_MHz": 2.87}, "Ge": {"Vzz_1e21_V_per_m2": -0.65, "asymmetry": 0.14, "isotope": "73Ge", "quadrupole_coupling_size_MHz": 3.06, "highest_NQR_line_MHz": 0.51}}}, "ground_state": {"method": "r²SCAN", "program": "dft", "energy_above_hull_meV_per_atom": 4, "magnetic_order": "ferromagnetic"}, "notes_on_the_results": {"notes": ["At Mn2, a coarser mesh of k-points changes the gradient by 13%.", "By Löwdin's projections, Mn1's d orbitals hold 5.55 electrons, and dxy + dx²−y² − (dxz + dyz)/2 − dz² is +0.06, with z along the axis of Vzz; Mn2's d orbitals hold 5.52 electrons, and dxy + dx²−y² − (dxz + dyz)/2 − dz² is 0.00, with z along the axis of Vzz; Mn3's d orbitals hold 5.53 electrons, and dxy + dx²−y² − (dxz + dyz)/2 − dz² is −0.02, with z along the axis of Vzz. These counts move charge from anions to cations, so they compare only between sites with like neighbours, and to about 0.03 electron. A positive imbalance makes Vzz more positive, but uneven p orbitals, which aren't counted, often outweigh it.", "At Ru1, Ru2 and Ge, a coarser mesh of k-points may change the gradient by up to a quarter, or by 0.04 × 10²¹ V/m² where it is small."]}, "run_times": {"this_property": ["r²SCAN single point with electric field gradients, 2 runs (12 atoms, spin-polarised): 35 s (540 k-points) and 1.7 min (1,152 k-points) on 16 vCPUs (Intel Xeon).", "r²SCAN single point (12 atoms, 540 k-points, spin-polarised): 63 s on 16 vCPUs (Intel Xeon).", "Together these used 54 vCPU-minutes."]}}